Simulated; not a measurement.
{"formula": "La4PtN2", "space_group": "Cmcm", "property": "relaxed structure and formation energy", "method": {"name": "r²SCAN", "program": "dft", "known_error": "On compounds other than oxides and halides in our tests, it missed measured formation enthalpies by 0.06 eV per atom and volumes by 1.6% on average. Its competing phases and elements may have used any of our builds. Put on one zero, their energies agreed within 0.13 meV per atom in nine of ten, but about one magnetic run in fifty ended in another state."}, "notes": ["A learned potential took the relaxation's first steps, and DFT finished it. No distortion of lower symmetry was looked for, except any that an order of spins or orbitals brings, so the crystal may be unstable against one.", "The values with spin–orbit coupling rest on a further run, with no atom moved and the spins started along c. All the others leave it out.", "The hull is built from a list of measured and predicted phases of these elements, in the same method. Most of those were relaxed by a learned potential and then loosely by DFT, which in a few left the potential's cell as it was.", "In our tests the cohesive energies of 22 transition metals missed by 0.4 eV per atom on average, and a compound carries its elements' errors in proportion.", "The states at the Fermi level are averaged over about 0.1 eV.", "A label such as La1 counts that element's sites, in the structure's order.", "The formation energy is relative to double hcp La, fcc Pt and N₂ molecules.", "Our list of phases has no other structure of this formula, so none was compared."], "caution": "Some of these results are doubtful; see the notes after them.", "values": {"formation_energy_eV_per_atom": -1.189, "energy_above_hull_meV_per_atom": 87, "cohesive_energy_eV_per_atom": 5.62, "band_gap_eV": 0.0, "states_at_fermi_level_per_eV_per_atom": 0.69, "unenhanced_sommerfeld_coefficient_mJ_per_K2_per_mol_of_atoms": 1.62, "density_g_per_cm3": 8.08, "volume_Å3_per_atom": 22.87, "magnetic_order": "ferromagnetic", "kind_of_order_is_decided_in_this_method": false, "net_moment_μB_per_formula_unit": 0.41, "formation_energy_with_spin_orbit_eV_per_atom": -1.184, "band_gap_with_spin_orbit_eV": 0.0, "states_at_fermi_level_with_spin_orbit_per_eV_per_atom": 0.68, "dimensions_of_bonding": 3, "is_polar": false, "nearest_neighbours_Å": {"La–N": 2.48, "La–Pt": 2.91}, "neighbours": {"La1": "4 N at 2.67 Å, 2 Pt at 3.57 Å and 12 La at 3.72 to 3.92 Å", "La2": "2 N at 2.71 Å, 2 Pt at 2.91 Å and 10 La (4 at 3.71, 2 at 3.83 and 4 at 3.92 Å)", "La3": "3 N (1 at 2.48 and 2 at 2.67 Å), 2 Pt at 3.09 Å and 10 La at 3.51 to 3.83 Å", "Pt": "8 La (2 at 2.91, 4 at 3.09 and 2 at 3.57 Å)", "N": "6 La (1 at 2.48, 4 at 2.67 and 1 at 2.71 Å) [NLa₆ octahedron, angles 86 to 94°]"}, "shortest_distances_of_other_pairs_Å": {"Pt–Pt": 3.83}, "lowest_mixture_of_other_formulas": [{"formula": "La3PtN", "space_group": "Pnma", "share_of_atoms": 0.714, "formation_energy_eV_per_atom": -1.175, "structure_is_by_analogy": true}, {"formula": "LaN", "space_group": "I4mm", "share_of_atoms": 0.286, "formation_energy_eV_per_atom": -1.531, "structure_is_from": "our own calculations"}], "energy_above_that_mixture_meV_per_atom": 87}, "structure": {"cell": {"a": 3.83, "b": 12.618, "c": 13.251}, "sites": [["La", "4a", 0, 0, 0], ["La", "4c", 0, 0.4325, 0.25], ["La", "8f", 0, 0.2714, 0.6091], ["Pt", "4c", 0, 0.1061, 0.25], ["N", "8f", 0, 0.3651, 0.0557]], "relaxed_in": "r²SCAN", "before_relaxation": {"source": "a calculated one from the Alexandria database", "space_group": "Cmcm", "cell": {"a": 3.839, "b": 12.516, "c": 13.281}, "sites": [["La", "4a", 0, 0, 0], ["La", "4c", 0, 0.4315, 0.25], ["La", "8f", 0, 0.2721, 0.6068], ["Pt", "4c", 0, 0.1086, 0.25], ["N", "8f", 0, 0.3657, 0.0593]]}}, "notes_on_the_results": {"notes": ["Through its 4 N, La1 shares edges with 4 La, and corners with 12 La (La–N–La 93 to 179°). Through its 2 N, La2 shares corners with 10 La (La–N–La 87 to 170°). Through its 3 N, La3 shares edges with 3 La, and corners with 9 La (La–N–La 87 to 179°). That count leaves out Pt.", "The LaN in the mixture lies 12 meV per atom below a measured form, which is in space group Fm-3m (COD 1537959).", "The magnetic order is undecided, since a rougher run with opposed spins, which are slight within the atomic spheres, ended near or below parallel spins and wasn't followed up. DFT often gives a metal weak moments that the real one lacks, so this one's may not be real."]}, "run_times": {"relaxation_and_ground_state": ["The learned potential PET-MAD, first guess at the structure, which DFT may not use (14 atoms): 11 s on 4 vCPUs (Intel Xeon).", "r²SCAN single point, 9 runs (14 atoms): from 19 s (40 k-points, spin-polarised) to 1.9 min (96 k-points, spin-polarised, light settings) on 4 vCPUs, summing to 7.3 min.", "r²SCAN single point, 3 runs: from 9 s (14 atoms, 324 k-points) to 45 s (14 atoms, 324 k-points, spin-polarised) on 16 vCPUs (AMD EPYC), summing to 80 s.", "r²SCAN relaxation, 2 runs (14 atoms, 180 k-points, 8 steps): 27 s and 66 s (spin-polarised) on 16 vCPUs (AMD EPYC).", "r²SCAN single point with band energies (14 atoms, 324 k-points, bands at 150 k-points, spin-polarised): 65 s on 16 vCPUs (AMD EPYC).", "r²SCAN single point with density of states (14 atoms, 96 k-points, 768-point k-mesh for the density of states, spin-polarised): 27 s on 16 vCPUs (AMD EPYC).", "r²SCAN+SOC single point with density of states (14 atoms, 96 k-points, 768-point k-mesh for the density of states): 1.8 min on 16 vCPUs (AMD EPYC).", "Together these used 2.1 vCPU-hours."]}}